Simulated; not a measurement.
{"step": "MoI4* + H* → MoI3* + HI*", "face": "Mo₅Si₃(110)", "about": "Part of a network of reactions for the thermal atomic layer deposition of Mo5Si3 on itself. The slab was cut from the crystal at rev-vdW-DF2's lattice (a = 9.661, c = 4.905 Å), and is 6.8 Å thick, with its lowest 39% of atoms held and Si outermost. In rev-vdW-DF2 it had the lowest surface energy of 18 endings of 3 low-index faces that aren't polar, each in its smallest cell, at chemical potentials midway between those of the film's equilibria with its two neighbouring solids. In rev-vdW-DF2's tests of this slab with Cl, CO and an adatom, a finer k-mesh than the energies' moved an energy of adsorption by up to 0.01 eV (0.7%), a wider cell (where the site was the same) by 0.010 eV (0.5%), and more held layers by 0.11 eV (5.8%), where the percentages are of those energies' mean size.", "method": "Plane-wave PAW DFT in our DFT code. rev-vdW-DF2 made the structures and vibrations, from starts that learned potentials proposed, and r²SCAN+rVV10, optB88-vdW and RPBE are single points on those structures. optB88-vdW is close kin to rev-vdW-DF2, so their agreement shows little, and RPBE has no dispersion, so it binds large fragments too weakly. A star marks what is adsorbed. Each fragment is alone in its cell on a clean face, where a film that grows is crowded and rough. Energies are electronic, with no zero-point energy unless they say so. The slab is Mo30Si24, with its lowest 21 atoms held, in a cell of 1.01 nm² by 22.5 Å, with a dipole correction. Its k-mesh is 2×2 shifted for structures and 3×3 for energies, which are extrapolated from a Gaussian smearing of 0.2 eV. Each energy had a search for lower electronic states. rev-vdW-DF2's also tested for a magnet, and the other methods have spin only where it found one. Wavenumbers are with the slab held still, so by the reduced mass the stretch of a bond to one of its atoms is too low, by up to about half where that atom is much the lighter. Reactants and products are each at their lowest found, and apart, from runs that aren't among those timed here. For a metal complex that any cycle doses, a whole silane, H2, O2, O3 and N2O, that is only among the forms in which it lands from the gas. Atoms count as bonded within 1.22 times the sum of their covalent radii plus 0.1 Å, and hollows of different stacking aren't told apart.", "search": "The learned potential PET-MAD began 36 scans and 80 guesses with the bonds half made, and refined the lowest, which it also tried at 24 other places. Another learned potential climbed from 32 copies of the lowest tops. DFT tried 1 of the lowest paths, and a lower one may exist. Moves between sites and conformers are taken to be faster than the step. One calculator jumped between all these structures, which is the likely cause of any warning on its trajectory's energy.", "known_errors": ["Against 15 barriers of small molecules on Ru, Rh, Ir and NiAl, derived from measurements (three are those of functionals that match molecular beams, one of them RPBE), the mean absolute error was 0.41 eV (46% of the mean size) in rev-vdW-DF2, 0.50 (55%) in r²SCAN+rVV10, 0.35 (39%) in optB88-vdW and 0.16 (18%) in RPBE. On average rev-vdW-DF2 put the 7 from the gas 0.56 eV (77%) too low, the 5 splittings on the surface 0.29 eV (31%) too low and the 3 recombinations 0.28 eV (22%) too high. In rev-vdW-DF2, 29 differences between them of over 0.2 eV (0.87 on average) were 58% off, and 86% had the right sign. So rev-vdW-DF2 missed our pass mark (0.2 eV and 25%, with differences under 50% off and 85% right in sign). RPBE met it. Trends between faces are barely tested. No measured case had a halogen, a precursor or a large ligand, or was on Mo or a silicide.", "In all 26 whole reactions that were checked against tabulated enthalpies (of metal halides, carbonyls and RuO₄), all four methods put the way from the gaseous precursor to the film too far uphill, by a mean 1.6 to 1.9 eV a molecule (47% to 57% of the mean size). Their spread doesn't show this error, and how it's shared among the steps is unknown.", "A random 162 steps were searched again on PET-MAD alone, about three times as hard and from another seed. In rev-vdW-DF2 its top was over 0.1 eV lower (about 14% of a typical barrier) in 24, and that much higher in 11. Only 10 of the lower ones were converged saddles that lead to the products, and those were at most 0.5 eV lower.", "As a test of the program alone, VASP made r²SCAN+rVV10 single points on the same structures for 1099 steps of smaller fragments without spin. Its barriers differed from our DFT code's by a mean 0.004 eV (0.6% of their mean size), and by at most 0.03."], "outcome": "On the lowest proposed path DFT couldn't converge this step's saddle, so the barrier is only an estimate, which may be too high or too low. The top is no stationary point: DFT relaxed it with its reacting coordinates held where PET-MAD's path was highest, and with springs on any other bond within the adsorbate that was about to part. ", "reaction_energy_eV": {"rev-vdW-DF2": -0.37, "r²SCAN+rVV10": -0.42, "optB88-vdW": -0.19, "RPBE": -0.17, "range": "0.25 eV, 87% of their mean size (0.23 eV without RPBE)", "signs": "agree"}, "in_rev-vdW-DF2": {"apart": {"MoI4*": "Mo to 1 Mo and 2 Si; I to 2 Mo; I to 1 Si (×2)", "H*": "H to 2 Mo", "MoI3*": "Mo to 3 Mo and 3 Si; I to 2 Mo (×2)", "HI*": "I to 2 Mo"}, "at_the_top": {"bonds_to_the_slab_Å": {"Mo1–Si(s)": [2.39, 2.48, 2.63], "Mo1–Mo(s)": [2.75, 3.07, 3.33], "I2–Si(s)": [2.71], "I3–Mo(s)": [2.78, 2.91], "I5–Si(s)": [2.8], "I5–Mo(s)": [3.12, 3.13], "H6–Si(s)": [1.8], "H6–Mo(s)": [2.04]}, "own_bonds_Å": {"Mo1–I2": 2.95, "Mo1–I3": 2.86, "Mo1–I4": 2.83, "I5–H6": 1.85}, "bader_charge_e": -0.92, "bader_charges_e": {"Mo1": 0.46, "I2": -0.34, "I3": -0.28, "I4": -0.43, "I5": -0.12, "H6": -0.21}, "work_function_eV": {"clean": 4.92, "with_it": 4.95}, "d_band_centre_of_the_bonded_atoms_when_clean_eV": -0.34, "largest_move_of_a_slab_atom_Å": 0.22, "wavenumbers_cm-1": "35i 29 40 43 59 70 72 84 93 94 105 120 147 202 208 410 546 925"}}, "run_times": ["a search for a fragment's poses with the learned potential PET-MAD (59 atoms): 1,057 s on 16 vCPUs (AMD EPYC).", "a search for a step's saddles with the learned potential PET-MAD (60 atoms): 2,413 s on 16 vCPUs (AMD EPYC).", "rev-vdW-DF2 search for a saddle and its ends in our DFT code, with the learned potential PET-MAD choosing the steps, 2 runs (60 atoms): 371 to 1,558 s each on 16 vCPUs (Intel Xeon).", "rev-vdW-DF2 relaxation of a slab in our DFT code (54 atoms): 20 s on 16 vCPUs (AMD EPYC).", "rev-vdW-DF2 single point on a slab in our DFT code, with a search for lower electronic states, 3 runs (54 to 60 atoms): 14 to 213 s each on 16 vCPUs (AMD EPYC, Intel Xeon).", "r²SCAN+rVV10 single point on a slab in our DFT code, with a search for lower electronic states, 2 runs (54 to 60 atoms): 74 to 105 s each on 16 vCPUs (AMD EPYC, Intel Xeon).", "optB88-vdW single point on a slab in our DFT code, with a search for lower electronic states, 2 runs (54 to 60 atoms): 19 to 146 s each on 16 vCPUs (AMD EPYC, Intel Xeon).", "RPBE single point on a slab in our DFT code, with a search for lower electronic states, 2 runs (54 to 60 atoms): 16 to 44 s each on 16 vCPUs (AMD EPYC, Intel Xeon).", "searches for saddles and their ends with a learned potential, and not DFT (60 atoms): 38 s on one shared H100.", "rev-vdW-DF2 force constants of an adsorbate by finite differences in our DFT code (60 atoms): 293 s on 16 vCPUs (AMD EPYC)."]}